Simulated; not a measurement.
{"formula": "La4Y5", "space_group": "I4/mmm", "property": "relaxed structure and formation energy", "method": {"name": "r²SCAN", "program": "dft", "known_error": "On alloys and other crystals with few anions or none in our tests, it missed measured formation enthalpies by 0.05 eV per atom and volumes by 1.5% on average. Its competing phases and elements may have used any of our builds. Put on one zero, their energies agreed within 0.13 meV per atom in nine of ten, but about one magnetic run in fifty ended in another state."}, "notes": ["A learned potential took the relaxation's first steps, and DFT finished it. No distortion of lower symmetry was looked for, except any that an order of spins or orbitals brings, so the crystal may be unstable against one.", "The hull is built from a list of measured and predicted phases of these elements, in the same method. Most of those were relaxed by a learned potential and then loosely by DFT, which in a few left the potential's cell as it was.", "In our tests the cohesive energies of 22 transition metals missed by 0.4 eV per atom on average, and a compound carries its elements' errors in proportion.", "The states at the Fermi level are averaged over about 0.1 eV.", "A label such as Y1 counts that element's sites, in the structure's order.", "The formation energy is relative to double hcp La and hcp Y (ferromagnetic in r²SCAN, unlike the real metal; the moments lower that metal by about 40 meV per Y atom).", "r²SCAN can give a metal moments that are too large, or that the real one lacks, and can choose the wrong order."], "caution": "Some of these results are doubtful; see the notes after them.", "structure": {"cell": {"a": 11.035, "c": 5.288}, "sites": [["La", "8i", 0.3338, 0, 0], ["Y", "2a", 0, 0, 0], ["Y", "8h", 0.3326, 0.3326, 0]], "relaxed_in": "r²SCAN", "before_relaxation": {"source": "a calculated one from the Alexandria database", "space_group": "I4/mmm", "cell": {"a": 10.93, "c": 5.195}, "sites": [["La", "8i", 0.3334, 0, 0], ["Y", "2a", 0, 0, 0], ["Y", "8h", 0.3354, 0.3354, 0]]}}, "values": {"formation_energy_eV_per_atom": 0.039, "energy_above_hull_meV_per_atom": 39, "cohesive_energy_eV_per_atom": 4.0, "band_gap_eV": 0.0, "states_at_fermi_level_per_eV_per_atom": 0.98, "unenhanced_sommerfeld_coefficient_mJ_per_K2_per_mol_of_atoms": 2.31, "density_g_per_cm3": 5.16, "volume_Å3_per_atom": 35.77, "magnetic_order": "ferromagnetic", "kind_of_order_is_decided_in_this_method": true, "net_moment_μB_per_formula_unit": 1.98, "dimensions_of_bonding": 3, "is_polar": false, "nearest_neighbours_Å": {"La–La": 3.67, "La–Y": 3.67}, "neighbours": {"La": "5 La (1 at 3.67 and 4 at 3.70 Å) and 7 Y (2 at 3.67, 1 at 3.68 and 4 at 3.71 Å) [cuboctahedron]", "Y1": "4 La at 3.68 Å and 8 Y at 3.72 Å [cuboctahedron]", "Y2": "6 La (2 at 3.67 and 4 at 3.71 Å) and 6 Y (2 at 3.69, 2 at 3.70 and 2 at 3.72 Å) [cuboctahedron]"}, "lowest_mixture_of_other_formulas": [{"formula": "Y", "share_of_atoms": 0.556}, {"formula": "La", "share_of_atoms": 0.444}], "energy_above_that_mixture_meV_per_atom": 39}, "notes_on_the_results": {"notes": ["Another structure of this formula, one from Alexandria in space group I4/mmm too, lies 3 meV per atom below the crystal, which counts as a tie, and has nearly the same volume.", "In its magnetic order, a distortion strains the crystal by up to 1.3% and shifts atoms by up to 0.02 Å, which is averaged out in the structure that is given."]}, "run_times": {"relaxation_and_ground_state": ["The learned potential PET-MAD, first guess at the structure, which DFT may not use (9 atoms): 12 s on 4 vCPUs (AMD EPYC).", "r²SCAN single point, 7 runs (9 atoms): from 11 s (160 k-points, light settings) to 75 s (192 k-points, spin-polarised, light settings) on 4 vCPUs, summing to 5.5 min.", "r²SCAN single point, 7 runs (spin-polarised, light settings): from 18 s (18 atoms, 80 k-points) to 2.8 min (18 atoms, 96 k-points) on 16 vCPUs, summing to 7.0 min.", "r²SCAN relaxation, 6 runs (spin-polarised): from 17 s (9 atoms, 160 k-points, 5 steps) to 3.1 min (18 atoms, 144 k-points, 3 steps) on 16 vCPUs, summing to 6.6 min.", "r²SCAN single point with band energies (9 atoms, 320 k-points, bands at 121 k-points, spin-polarised): 99 s on 16 vCPUs (Intel Xeon).", "Together these used 4.5 vCPU-hours."]}}